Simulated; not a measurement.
{"formula": "HgIn2Se4", "space_group": "I-4", "property": "electric field gradients and quadrupole couplings", "method": {"name": "r²SCAN+rVV10", "program": "dft", "known_error": "These runs use's own PAW data, which differ from the ground state's."}, "notes": ["The gradients are for atoms at rest. Vzz is the tensor's principal value of largest size. A coupling is the size of eQVzz/h, for the isotope's tabulated quadrupole moment Q (Stone, IAEA, INDC(NDS)-0833, 2021). A site's number counts its element's sites in the structure's order.", "Spin–orbit coupling is left out, which can move the gradients at and beside Hg and In. In our tests it moved some heavy elements' by next to nothing, and Bi's in Bi₂Se₃ by over half.", "We haven't compared a gradient at Hg with measurement, so the known error doesn't cover it.", "The remaining notes are on the crystal's structure and ground state.", "Without spin–orbit coupling, a narrow gap in r²SCAN+rVV10 of a compound of Sb, Te, Hg or Tl can be too wide as well as too narrow.", "With spin–orbit coupling a gap in r²SCAN+rVV10 is usually too narrow, so it needn't be nearer the real one than the gap without."], "structure": {"cell": {"a": 5.877, "c": 11.575}, "sites": [["Hg", "2a", 0, 0, 0], ["In", "2b", 0, 0, 0.5], ["In", "2c", 0, 0.5, 0.25], ["Se", "8g", 0.2217, 0.2674, 0.639]], "relaxed_in": "r²SCAN+rVV10", "starting_structure": "a measured one from the Crystallography Open Database"}, "values": {"sites": {"Hg": {"Vzz_1e21_V_per_m2": -0.78, "asymmetry": 0.0, "Vzz_axis": "along c", "isotope": "201Hg", "quadrupole_coupling_size_MHz": 7.26, "highest_NQR_line_MHz": 3.63}, "In1": {"Vzz_1e21_V_per_m2": -2.6, "asymmetry": 0.0, "isotope": "115In", "quadrupole_coupling_size_MHz": 48.5, "highest_NQR_line_MHz": 8.08}, "In2": {"Vzz_1e21_V_per_m2": 3.19, "asymmetry": 0.0, "isotope": "115In", "quadrupole_coupling_size_MHz": 59.6, "highest_NQR_line_MHz": 9.94}, "Se": {"Vzz_1e21_V_per_m2": -13.3, "asymmetry": 0.38}}}, "ground_state": {"method": "r²SCAN+rVV10", "program": "dft", "energy_above_hull_meV_per_atom": 0, "magnetic_order": "none"}, "run_times": {"this_property": ["r²SCAN+rVV10 single point with electric field gradients (7 atoms, 200 k-points): 34 s on 4 vCPUs (Intel Xeon)."]}}